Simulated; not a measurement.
{"formula": "BaCa2MgTe4", "space_group": "Cmcm", "property": "large polarons", "method": {"name": "r²SCAN+rVV10, by Fröhlich's model and Feynman's solution of it, from the band masses, the Born charges and the vibrations at Γ, with the response to a field in r²SCAN", "program": "dft", "known_error": "In our tests on six simple semiconductors and halides, the electrons' coupling lay within 20% of the value that follows from measurements in five (listed by Devreese, arXiv:cond-mat/0004497) and was half of it in CuCl (whose measured phonon we took from memory), and holes, edges of d or f bands and compounds of Pb, Bi or Po weren't tested."}, "notes": ["Spin–orbit coupling is left out. Where an edge is made of the levels of Te, other than s levels, it can change that carrier's mass severalfold, and the other values change with the mass.", "Masses are in electron masses, at the polar phonons' energy from each band edge, and α is the Fröhlich coupling. The model leaves out short-range forces, which can trap a carrier whatever its α.", "Here k is in the reciprocal vectors of the cell that is given.", "The remaining notes are on the crystal's structure and ground state.", "The gap in r²SCAN+rVV10 is typically 20 to 30% too narrow, by our tests.", "With spin–orbit coupling a gap in r²SCAN+rVV10 is usually too narrow, so it needn't be nearer the real one than the gap without."], "caution": "Some of these results are doubtful; see the notes after them.", "values": {"electron_frohlich_coupling": null, "electron_polaron_binding_meV": null, "electron_polaron_mass_m_e": null, "hole_frohlich_coupling": null, "hole_polaron_binding_meV": null, "hole_polaron_mass_m_e": null, "mean_longitudinal_polar_phonon_meV": null}, "structure": {"cell": {"a": 4.57, "b": 15.316, "c": 15.656}, "sites": [["Ba", "4c", 0, 0.1226, 0.25], ["Ca", "8f", 0, 0.3723, 0.0535], ["Mg", "4c", 0, 0.8479, 0.25], ["Te", "4a", 0, 0, 0], ["Te", "4c", 0, 0.4501, 0.25], ["Te", "8f", 0, 0.2653, 0.616]], "relaxed_in": "r²SCAN+rVV10", "starting_structure": "a calculated one from the Alexandria database"}, "ground_state": {"method": "r²SCAN+rVV10", "program": "dft", "energy_above_hull_meV_per_atom": 46, "magnetic_order": "none"}, "notes_on_the_results": {"notes": ["A vibration at Γ is imaginary, at 27i cm⁻¹, so the crystal would distort. That vibration's kinetic energy is 68% Te and 28% Ba.", "ε∞ is 5.81. What follows is for the undistorted crystal, and leaves out any vibration that stays imaginary with the long wave's own field. By the others, 1/ε∞ − 1/ε₀, as a mean over directions, is 0.0876. The longitudinal polar modes that screen most lie between 6 and 35 meV. One mean stands for them only roughly. Of all this, only ε∞ counts as a value.", "Electrons, at the zone-boundary point k = (0, 1, 0): the conductivity mass is 0.39, and α uses ⟨√m⟩² = 0.41. Summed over the polar modes, α is 1.54, and with a mean phonon of 20 meV the length √(ħ/2mω) is 21.6 Å. The polaron is bound by 31.1 meV, and its mass is 0.53. None of these numbers for the electrons counts as a value, since the crystal would distort.", "Holes, at Γ: the conductivity mass is 0.49, and α uses ⟨√m⟩² = 0.62. Summed over the polar modes, α is 1.82, and with a mean phonon of 20 meV the length √(ħ/2mω) is 17.4 Å. The polaron is bound by 38.1 meV, and its mass is 0.80. With the band's anisotropy, the coupling is taken to add to the polaron's mass as α = 2.45 would in a round band. By direction and band, the masses run from about 0.22 to 1.3 or more, so one mass stands for them only roughly. None of these numbers for the holes counts as a value, since the crystal would distort."]}, "run_times": {"this_property": ["r²SCAN+rVV10 finite-difference Γ-point phonons with their ground state (16 atoms, 40 k-points): 3.4 min on 16 vCPUs (Intel Xeon).", "r²SCAN DFPT permittivity and Born charges with their ground state (16 atoms, 40 k-points, further k-points of its own for the field's response): 87 s on 16 vCPUs (Intel Xeon).", "r²SCAN+rVV10 single point with band energies, 2 runs (16 atoms, 24 k-points, bands at 56 k-points): 13 to 31 s each on 16 vCPUs (Intel Xeon).", "Together these used 90 vCPU-minutes."]}}